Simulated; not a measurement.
{"formula": "Ac2CuOsO8", "space_group": "P-1", "property": "band gap", "method": {"name": "HSE06, without phonons or spin–orbit coupling, but for the values that name the coupling", "program": "dft", "known_error": "In our tests on nine magnetic oxides of copper, HSE06's gap was always wider than the measured one, by 1.4 eV on average."}, "notes": ["Whether the gap is direct is judged in the zone of the magnetic cell, which is twice as large as the crystal's primitive cell and folds its bands.", "HSE06 can hold up moments and open a false gap in a compound of more than divalent copper that is really a metal.", "That is with the moments along c, and is only an estimate, since a magnet's band edges may be other states in the two methods.", "The remaining notes are on the crystal's structure and ground state.", "r²SCAN can choose the wrong magnetic order, or give one to a crystal that really has none."], "values": {"band_gap_eV": 0.96, "gap_type": "indirect", "least_direct_gap_eV": 1.01, "band_gap_with_spin_orbit_eV": 0.91, "sizes_of_the_largest_moments_within_atomic_spheres_μB": {"Cu": 0.62}}, "structure": {"cell": {"a": 4.41, "b": 5.412, "c": 7.083, "alpha": 83.36, "beta": 86.67, "gamma": 83.31}, "sites": [["Cu", "1a", 0, 0, 0], ["Ac", "2i", 0.3003, 0.4776, 0.7619], ["Os", "1b", 0, 0, 0.5], ["O", "2i", 0.1801, 0.0116, 0.7399], ["O", "2i", 0.2061, 0.257, 0.3829], ["O", "2i", 0.2037, 0.6806, 0.058], ["O", "2i", 0.3037, 0.7615, 0.4396]], "relaxed_in": "r²SCAN", "starting_structure": "a calculated one from the Alexandria database"}, "ground_state": {"method": "r²SCAN", "program": "dft", "energy_above_hull_meV_per_atom": 46, "band_gap_eV": 0.22, "band_gap_with_spin_orbit_eV": 0.17, "magnetic_order": "antiferromagnetic"}, "notes_on_the_results": {"notes": ["The gap with spin–orbit coupling is HSE06's, less the 0.05 eV that the coupling takes from the gap in r²SCAN on this structure.", "The coupling changes the ground state's gap by at most a third, and on average narrows its direct gaps by under a third of the least one, so the bands are taken not to be inverted by it."]}, "run_times": {"this_property": ["HSE06 single point with band energies, 3 runs (24 atoms, 12 k-points, spin-polarised): from 61 s (bands at 9 k-points) to 84 s (bands at 7 k-points) on 32 vCPUs (Intel Xeon), summing to 3.7 min.", "PBEsol+U single point, 2 runs (24 atoms, 12 k-points, spin-polarised): 30 to 32 s each on 4 vCPUs (Intel Xeon).", "PBEsol+U search for the lowest filling of the orbitals (24 atoms, 12 k-points, spin-polarised, light settings): 51 s on 4 vCPUs (Intel Xeon).", "Together these used 2.1 vCPU-hours."]}}